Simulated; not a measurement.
{"formula": "Zr3Te", "space_group": "I-4", "property": "vacancy", "of": {"defect": "Zr vacancy", "site": ["Zr", "8g", 0.0196, 0.1414, 0.2278], "charge": 0}, "method": {"name": "r²SCAN supercell, relaxed in a fixed cell", "program": "dft", "known_error": "In 25 pure metals the vacancy's energy was 0.3 eV from the measured one on average and up to 1.1 eV off; no alloy or metallic compound was checked, and of magnetic compounds only two oxides, whose O vacancies were 0.3 and 0.9 eV too high."}, "notes": ["It is in a supercell of 48 atoms that repeats every 11.4 Å.", "In the compound the chemical potential of Zr is at most its element's, and wherever it is lower, the vacancy costs less by as much.", "An element's sites are numbered in the order in which the structure lists them.", "The values leave out spin–orbit coupling."], "values": {"formation_energy_with_its_atom_put_in_its_element_eV": 1.16, "the_same_with_no_atom_moved_eV": 1.47, "element_as": "ω-Zr (space group P6/mmm, lower in r²SCAN than its usual form)", "change_of_net_moment_muB": 0.0}, "structure": {"cell": {"a": 11.391, "c": 5.665}, "sites": [["Zr", "8g", 0.0196, 0.1414, 0.2278], ["Zr", "8g", 0.0823, 0.6031, 0.0386], ["Zr", "8g", 0.1856, 0.7172, 0.487], ["Te", "8g", 0.0329, 0.2113, 0.7265]], "relaxed_in": "r²SCAN", "starting_structure": "a calculated one from the Materials Project"}, "ground_state": {"method": "r²SCAN", "program": "dft", "energy_above_hull_meV_per_atom": 0, "magnetic_order": "none"}, "notes_on_the_results": {"notes": ["Of the sites that DFT relaxed, the cheapest is Zr1.", "Relaxing moves the nearest atoms: 4 Te by 0.16 Å inwards on average; 7 Zr by between 0.04 Å inwards and 0.08 Å outwards.", "A learned potential (PET-OMat) gave DFT its first guesses, and found no other low minimum by pushing the atoms around this vacancy. Also relaxed: Zr3, 0.94 eV higher (its largest move is Te's 0.26 Å). A further site was relaxed only with that potential, which puts Zr2 higher, though it can misrank them."]}, "run_times": {"this_property": ["The learned potential PET-OMat, relaxations of a supercell with a vacancy (47 atoms, 3 defect positions): 23 s on 16 vCPUs (AMD EPYC).", "r²SCAN relaxation in a fixed cell, 3 runs (16 k-points): from 60 s (47 atoms, 4 steps) to 61 s (47 atoms, 5 steps) on 16 vCPUs (AMD EPYC), summing to 3.0 min.", "r²SCAN single point, 8 runs: from 29 s (47 atoms, 16 k-points) to 4.1 min (47 atoms, 16 k-points, spin-polarised) on 16 vCPUs (AMD EPYC), summing to 16 min.", "r²SCAN single point (16 atoms, 48 k-points): 15 s on 4 vCPUs (AMD EPYC).", "Together these used 5.3 vCPU-hours.", "Its runs, timed or not, include those on the perfect crystal, but not any shared ones behind its element's energy."]}}